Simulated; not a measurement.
{"formula": "Sn2O3", "space_group": "R-3", "property": "point defect", "of": {"defect": "O vacancy"}, "method": {"name": "DD-RSH-CAM supercell at one k-point, with the atoms held where r²SCAN+rVV10 left them after a search in PBEsol, and corrected for its size", "program": "VASP 6.6.1, with our DFT code for the band gap and the permittivities, and pydefect 0.10.1 for the correction", "known_error": "Seven anion vacancies' levels were 0.2 eV from measured ones on average."}, "notes": ["Charges from +2 to −4 were calculated, in a supercell of 60 atoms whose images lie 10.6 Å apart. There, at one mean-value k-point, away from Γ, VASP relaxed 17 defect structures with PBEsol, and then, with r²SCAN+rVV10, the best at each charge that the defect held. A relaxation stops, often at its first step in the second functional, once it is predicted to gain under 4 meV more in the first or 8 meV in the second, and that gain is counted. One that runs out of steps may have up to 50 meV left. The size correction (after Kumagai and Oba) uses a static permittivity of 7.6 to 10.1 by axis.", "VASP then ran DD-RSH-CAM on seven of the defect's structures and on the perfect cell, with the atoms held. Those are the states that were stable in r²SCAN or might become so, and the hybrid hasn't tested any other charge. The valence-band top is the perfect cell's highest level, moved by r²SCAN's step from its k-point to the true top, and the gap of 3.9 eV is DD-RSH-CAM's by our DFT code. These values leave out spin–orbit coupling, which hardly changes the ground state's gap. DD-RSH-CAM's share of exact exchange falls from 100% at short range to 23% at long range, which is the inverse of the crystal's electronic permittivity, and is half way between at 0.4 Å.", "Only the nearest neighbours are listed, so longer bonds may be left out.", "In our tests on nine oxides of Zn, Cd or main-group metals, DD-RSH-CAM's gap was always wider than the measured one, by 0.7 eV on average. So this gap may be too wide, and levels may lie nearer one edge or both than is given.", "The remaining notes are on the crystal's structure and ground state.", "The gap in r²SCAN+rVV10 is typically 20 to 30% too narrow, by our tests."], "caution": "Some of these results are doubtful; see the notes after them.", "structure": {"cell": {"a": 5.314, "c": 20.602}, "sites": [["Sn", "6c", 0, 0, 0.1072], ["Sn", "6c", 0, 0, 0.3331], ["O", "18f", 0.0009, 0.3472, 0.0541]], "relaxed_in": "r²SCAN+rVV10", "starting_structure": "a calculated one from the Open Quantum Materials Database"}, "values": {"host_band_gap_eV": 3.88, "stable_charges": [2, 0, -1, -2, -3], "further_charges_may_be_stable": true, "transition_levels": [{"charges": "+2/0", "above_valence_band_eV": 1.0, "below_conduction_band_eV": 2.88}, {"charges": "0/-1", "above_valence_band_eV": 2.86, "below_conduction_band_eV": 1.02}, {"charges": "-1/-2", "above_valence_band_eV": 3.16, "below_conduction_band_eV": 0.72}, {"charges": "-2/-3", "above_valence_band_eV": 3.75, "below_conduction_band_eV": 0.14}]}, "ground_state": {"method": "r²SCAN+rVV10", "program": "our DFT code", "energy_above_hull_meV_per_atom": 85, "magnetic_order": "none"}, "notes_on_the_results": {"notes": ["As the Fermi level rises through the gap, the defect's charge goes from +2 to 0, then −1, then −2, then −3. (+2/0) lies 1.00 eV above the valence-band top and 2.88 eV below the conduction-band bottom. It takes more than one electron at once, but there the charge +1 lies 0.03 eV higher, so near that a negative U isn't shown. (0/−1) lies 2.86 eV above the valence-band top and 1.02 eV below the conduction-band bottom. (−1/−2) lies 3.16 eV above the valence-band top and 0.72 eV below the conduction-band bottom. (−2/−3) lies 3.75 eV above the valence-band top and 0.14 eV below the conduction-band bottom.", "Counting from the valence-band top, the study from r²SCAN+rVV10's energies, in HSE06's gap of 3.2 eV, has (+2/+1) at 0.33 eV; (+1/0) at 0.41 eV; (0/−1) at 2.22 eV; (−1/−2) at 2.53 eV. That puts (+2/+1) 2.89 eV, (+1/0) 2.80 eV, (0/−1) 0.99 eV and (−1/−2) 0.68 eV below HSE06's conduction-band bottom.", "At a charge of 0, its 3 nearest Sn (at first 2.06 to 2.14 Å away) move about 0.1 Å inwards. At a charge of −1, with one unpaired electron and 61% of the atoms' spin on one Sn, its 3 nearest Sn (at first 2.06 to 2.14 Å away) move by up to 0.3 Å outwards and 0.2 Å inwards. At a charge of −2, its 3 nearest Sn (at first 2.06 to 2.14 Å away) move by 0.2 to 0.5 Å inwards, and 3 atoms have between them formed 2 Sn–Sn bonds of 3.11 Å. At a charge of +2, its 3 nearest Sn (at first 2.06 to 2.14 Å away) move by 0.3 to 0.6 Å outwards, and two Sn have formed a bond of 3.33 Å. At a charge of −3, with one unpaired electron and 50% of the atoms' spin on one Sn, one Sn atom nearby moves 1.2 Å towards the site, and then has 3 Sn at 2.87 to 3.18 Å and 2 O at 2.96 to 3.08 Å.", "At a charge of −1, DD-RSH-CAM leaves a force of 0.8 eV/Å, net of any in the perfect cell, on an atom, so that state might gain up to some tenths of an eV by relaxing.", "That near the conduction-band bottom, and at so high a charge, (−2/−3) may not lie in the gap at all, given the error of the correction for the cell's size.", "The remaining notes are on the crystal's structure and ground state.", "Only estimates put some other structures of this formula higher, so one may still be lower. They rest partly on a stored DFT result in our DFT code's r²SCAN, shifted by a fit to the scale of our DFT code's r²SCAN+rVV10, and partly on a structure that a learned potential relaxed, and DFT didn't."]}, "run_times": {"this_property": ["Our DFT code, r²SCAN DFPT permittivity and Born charges with their ground state (10 atoms, 81 k-points, further k-points of its own for the field's response): 30 s on 4 vCPUs (Intel Xeon Platinum 8259CL).", "Our DFT code, RPA@r²SCAN dielectric matrix at one q-point with its ground state (10 atoms, 4 k-points, 701 empty bands, 150 eV screening cutoff): 7 s on 16 vCPUs (AMD EPYC).", "Our DFT code, DD-RSH-CAM single point (10 atoms, 81 k-points): 45 s on 16 vCPUs (AMD EPYC).", "Our DFT code, DD-RSH-CAM's screened stand-in single point with band energies (10 atoms, 81 k-points, bands at 3 k-points): 69 s on 16 vCPUs (AMD EPYC).", "Our DFT code, r²SCAN single point, 2 runs (10 atoms): 5 s (81 k-points) and 8 s (245 k-points) on 4 vCPUs (Intel Xeon).", "Our DFT code, r²SCAN single point with band energies, 4 runs (10 atoms): from 4 s (128 k-points, bands at 4 k-points) to 9 s (81 k-points, bands at 69 k-points) on 4 vCPUs, summing to 27 s.", "Our DFT code, HSE06 single point with band energies (10 atoms, 81 k-points, bands at 3 k-points): 69 s on 16 vCPUs (AMD EPYC).", "Our DFT code, r²SCAN DFPT Γ-point phonons, permittivity and Born charges with their ground state (10 atoms, 81 k-points, further k-points of its own for the field's response): 35 s on 4 vCPUs (Intel Xeon 6975P-C).", "pydefect, finite-size charge corrections, 27 runs: 1 to 3 s each on 4 vCPUs, summing to 57 s.", "Its runs, timed or not, include those on the perfect crystal, and the semilocal search for the defect's structures."]}}